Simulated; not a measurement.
{"material": "amorphous SiO₂/largely crystalline HfO₂ with an oxide layer of 75% Ca and 25% Zr", "family": "dipole layers between amorphous silica and largely crystalline hafnia", "design": {"dopant": "Ca", "codopant": "Zr", "share": 25}, "added_cations_1e14_per_cm2": {"Ca": 5.44, "Zr": 1.81}, "method": "Learned potentials made this structure. NEP89 quenched the two films, and PET-MAD relaxed them, and then, with every mass set to 25 u, melted the middle of the stack at 5000 K, held it at 3200 K for 4.5 ps, cooled it to 1400 K in 9 ps and then to 100 K, and relaxed it. r²SCAN at 500 eV (PAW, Γ point, dipole correction) then relaxed it for up to 12 steps, towards 0.12 eV/Å. Atoms tagged 0 stayed where the potentials put them, and those tagged 2 moved as one body. The undoped stacks' and crystalline oxides' values were calculated beforehand in the DFT code, with the same PAW files. A threshold shift is the vacuum step of a blank, which is the same stack with a layer of HfO₂, less this stack's.", "check_against_measurements": "This method missed its check: for six elements, differences between mean shifts were 0.32 V off, where 0.25 was allowed and predicting no change gives 0.44. That supports a large change's direction, and not its size. The other quantities are unchecked. No measured shift was compared for Ca. No measured shift was compared for Zr.", "limits": "There is no silicon channel, gate metal or fixed charge, and the layer was put at the interface by hand. The potentials have no explicit long-range electrostatics. PET-MAD's energies favour large dipoles more than r²SCAN's do, so it probably exaggerates differences between layers. The slab's free faces can set its gap. The melt's height is fixed by an assumed volume for each oxide, which the added thickness mostly repeats.", "note": "This is one small glass. Its step scatters from glass to glass by 0.6 to 1.2 V, depending on the layer, so only the mean of many is a prediction. A state's shares are as the DFT code divides it among the atoms, and another division would give other shares.", "zero_of_the_shifts": "The blank only adds HfO₂ to HfO₂, which should shift nothing, yet its vacuum step lies 0.26 ± 0.05 V from that of the stack with no layer, for an unknown cause. So the zero of these shifts is unsure by about that much, and those from the blank were mostly more negative than the measured ones.", "threshold_shift_of_all_cells_V": {"mean": -0.646, "standard_error": 0.07, "cells": 127, "mean_from_the_stack_with_no_layer": -0.382}, "r2SCAN": {"vacuum_step_hafnia_less_silica_eV": -1.126, "slab_gap_eV": 4.139, "highest_filled_state_shares": {"Si": 0.0, "O": 0.95, "Hf": 0.04, "Ca": 0.0, "Zr": 0.0}, "lowest_empty_state_shares": {"Si": 0.01, "O": 0.47, "Hf": 0.34, "Ca": 0.03, "Zr": 0.15}, "threshold_shift_V": -0.347, "largest_force_left_eV_per_angstrom": 0.046, "dopants": {"Ca": {"effective_coordination_number": 4.76, "oxygen_bond_angstrom": 2.387, "share_of_its_oxygens_on_Si": 0.36, "share_of_its_oxygens_on_Hf": 0.71}, "Zr": {"effective_coordination_number": 4.65, "oxygen_bond_angstrom": 2.046, "share_of_its_oxygens_on_Si": 0.44, "share_of_its_oxygens_on_Hf": 0.56}}, "Si_O_Si_bridges": 43, "oxygens_on_one_Si": 10, "O_O_bonds": 0}, "structure_from_the_learned_potentials": {"cell_angstrom": [10.5, 10.5, 29.0], "elements": "Si Si O O O O O Si O O Si O O O Si O O O Si O O Si Si O O O O Si O O O O Si O Si O Si O Si O O O O O Si O Si Si Si O O Si Si O O O O O O Si O O O O O Si O Si Si O Si O O O O Hf O Hf Hf Hf O O O O O O Hf Hf Hf O O O Hf Hf Hf O O O O O Hf O O O O Hf Hf O O Hf O Hf O O O Hf Hf O O O Hf Hf O O Hf O Hf Hf O Hf O Hf O O O O O O O O O O O O Ca Ca O O O O Ca O Zr Ca Ca O Zr Ca O O O O", "tags": "000111010100000011001001000110110001111011011111100000000101101100010110222122122112112112122112112122221111222212121212121111222122111111112222111111111111111111", "positions_angstrom": [[7.484, 8.54, 6.291], [7.099, 0.85, 6.28], [1.597, 6.34, 5.948], [2.752, 10.21, 12.666], [5.265, 4.051, 12.326], [8.576, 0.248, 11.434], [4.735, 9.194, 8.957], [1.979, 9.145, 13.657], [6.748, 2.186, 5.413], [10.26, 2.906, 11.781], [2.865, 2.581, 6.416], [6.34, 3.605, 7.524], [8.898, 7.745, 6.338], [1.711, 3.65, 5.979], [1.023, 4.974, 6.59], [5.766, 0.5, 7.179], [2.867, 5.161, 11.88], [7.418, 5.316, 12.266], [5.43, 6.338, 6.054], [4.28, 2.982, 5.776], [7.191, 2.584, 11.246], [6.027, 9.98, 8.43], [9.657, 0.68, 8.11], [9.908, 4.594, 9.807], [5.428, 6.012, 7.67], [2.886, 7.628, 7.905], [1.308, 4.886, 8.192], [3.719, 3.789, 11.849], [1.154, 6.555, 10.42], [9.919, 5.189, 6.398], [6.69, 0.412, 9.596], [5.979, 5.962, 14.435], [6.574, 5.019, 8.306], [10.076, 2.051, 8.904], [5.82, 3.424, 5.983], [1.562, 3.139, 10.071], [7.062, 0.937, 11.087], [2.719, 2.895, 12.753], [0.483, 7.155, 11.767], [6.456, 7.503, 5.625], [3.002, 0.981, 10.28], [9.881, 8.324, 11.332], [7.07, 8.876, 7.839], [0.641, 0.111, 11.211], [6.622, 4.15, 11.402], [6.48, 4.757, 9.897], [6.839, 6.571, 13.219], [2.268, 10.346, 11.129], [9.768, 9.838, 10.754], [3.097, 2.569, 8.015], [2.08, 8.963, 5.819], [1.762, 10.338, 6.65], [2.645, 7.499, 6.301], [8.332, 1.097, 7.299], [2.472, 10.2, 8.093], [7.482, 9.965, 5.479], [10.321, 6.966, 8.349], [2.546, 8.947, 10.324], [4.007, 6.961, 5.611], [0.439, 5.744, 9.248], [3.126, 8.495, 14.642], [2.395, 1.121, 5.895], [9.552, 9.945, 9.164], [4.075, 3.27, 10.335], [0.201, 0.15, 6.979], [9.241, 6.435, 7.228], [7.943, 5.784, 7.919], [10.456, 3.08, 10.169], [3.154, 8.936, 8.827], [0.601, 9.674, 14.245], [2.917, 2.448, 9.595], [5.884, 4.93, 5.327], [5.672, 4.186, 21.657], [5.674, 7.686, 21.65], [8.2, 0.692, 21.851], [9.234, 9.309, 17.917], [8.197, 7.691, 21.848], [4.416, 0.686, 23.234], [6.088, 0.77, 19.471], [9.665, 4.188, 23.246], [2.946, 7.683, 21.841], [8.512, 2.383, 15.981], [10.098, 3.611, 18.528], [0.425, 0.699, 21.653], [4.9, 8.741, 18.333], [7.887, 7.807, 18.332], [4.417, 4.184, 23.24], [4.252, 2.757, 17.254], [7.334, 0.772, 16.009], [5.706, 2.438, 23.614], [8.889, 5.17, 16.285], [0.421, 4.186, 21.663], [9.666, 7.689, 23.235], [2.662, 5.641, 16.119], [5.563, 4.486, 19.571], [3.266, 2.432, 23.669], [2.329, 9.34, 19.801], [6.856, 2.512, 20.047], [0.457, 9.441, 23.597], [2.831, 10.36, 16.952], [1.834, 9.437, 22.13], [0.423, 7.685, 21.652], [2.95, 0.689, 21.844], [3.267, 9.434, 23.655], [7.077, 5.843, 19.976], [2.09, 0.629, 18.681], [1.636, 3.958, 18.986], [1.801, 5.951, 19.806], [8.516, 5.944, 23.668], [9.669, 0.69, 23.237], [5.676, 0.696, 21.655], [1.83, 2.436, 22.143], [10.446, 5.921, 12.628], [5.705, 9.437, 23.602], [2.177, 2.438, 17.531], [7.082, 5.939, 22.139], [1.148, 4.247, 13.009], [8.197, 4.189, 21.86], [0.095, 0.266, 18.539], [3.267, 5.939, 23.665], [2.969, 7.498, 19.229], [7.084, 9.441, 22.138], [7.523, 0.495, 18.075], [6.017, 3.864, 17.802], [6.279, 7.723, 19.453], [5.772, 9.633, 15.324], [4.414, 7.684, 23.229], [1.829, 5.933, 22.142], [8.518, 9.44, 23.666], [10.016, 3.632, 16.397], [0.456, 5.941, 23.614], [7.082, 2.44, 22.145], [3.038, 7.338, 17.199], [4.31, 1.22, 18.778], [6.895, 9.516, 20.122], [10.384, 7.851, 17.379], [1.192, 4.925, 17.142], [7.944, 7.714, 13.711], [4.632, 6.398, 19.491], [7.871, 0.392, 14.06], [8.518, 2.439, 23.673], [5.705, 5.938, 23.606], [0.458, 2.436, 23.616], [2.946, 4.185, 21.857], [6.711, 4.251, 15.695], [9.36, 6.065, 18.361], [3.697, 3.975, 18.95], [0.349, 3.265, 14.566], [6.031, 0.223, 12.086], [1.596, 2.233, 20.024], [3.808, 6.724, 13.076], [5.616, 1.835, 16.1], [6.628, 9.424, 13.5], [9.977, 1.221, 13.481], [9.624, 1.83, 19.842], [2.01, 5.636, 14.342], [4.099, 9.067, 16.428], [9.766, 7.896, 15.095], [4.042, 4.309, 16.006], [5.817, 7.666, 12.491], [1.674, 7.873, 12.635], [8.715, 9.658, 16.124]]}, "structure_after_r2SCAN": {"cell_angstrom": [10.5, 10.5, 29.0], "elements": "Si Si O O O O O Si O O Si O O O Si O O O Si O O Si Si O O O O Si O O O O Si O Si O Si O Si O O O O O Si O Si Si Si O O Si Si O O O O O O Si O O O O O Si O Si Si O Si O O O O Hf O Hf Hf Hf O O O O O O Hf Hf Hf O O O Hf Hf Hf O O O O O Hf O O O O Hf Hf O O Hf O Hf O O O Hf Hf O O O Hf Hf O O Hf O Hf Hf O Hf O Hf O O O O O O O O O O O O Ca Ca O O O O Ca O Zr Ca Ca O Zr Ca O O O O", "tags": "000111010100000011001001000110110001111011011111100000000101101100010110222122122112112112122112112122221111222212121212121111222122111111112222111111111111111111", "positions_angstrom": [[7.484, 8.54, 6.291], [7.099, 0.85, 6.28], [1.597, 6.34, 5.948], [2.798, 10.194, 12.657], [5.266, 4.09, 12.292], [8.605, 0.237, 11.418], [4.735, 9.194, 8.957], [2.088, 9.104, 13.666], [6.748, 2.186, 5.413], [10.284, 2.884, 11.778], [2.865, 2.581, 6.416], [6.34, 3.605, 7.524], [8.898, 7.745, 6.338], [1.711, 3.65, 5.979], [1.023, 4.974, 6.59], [5.766, 0.5, 7.179], [2.854, 5.119, 11.796], [7.508, 5.157, 12.303], [5.43, 6.338, 6.054], [4.28, 2.982, 5.776], [7.152, 2.51, 11.27], [6.027, 9.98, 8.43], [9.657, 0.68, 8.11], [9.918, 4.58, 9.814], [5.428, 6.012, 7.67], [2.886, 7.628, 7.905], [1.308, 4.886, 8.192], [3.739, 3.769, 11.808], [1.133, 6.536, 10.436], [9.919, 5.189, 6.398], [6.687, 0.385, 9.609], [6.121, 5.775, 14.53], [6.574, 5.019, 8.306], [10.076, 2.051, 8.904], [5.82, 3.424, 5.983], [1.577, 3.119, 10.064], [7.068, 0.862, 11.114], [2.77, 2.861, 12.725], [0.507, 7.147, 11.795], [6.456, 7.503, 5.625], [3.019, 0.96, 10.275], [9.908, 8.321, 11.357], [7.07, 8.876, 7.839], [0.667, 0.098, 11.218], [6.644, 4.091, 11.395], [6.514, 4.739, 9.899], [6.936, 6.388, 13.289], [2.291, 10.33, 11.133], [9.796, 9.83, 10.755], [3.097, 2.569, 8.015], [2.08, 8.963, 5.819], [1.762, 10.338, 6.65], [2.645, 7.499, 6.301], [8.332, 1.097, 7.299], [2.472, 10.2, 8.093], [7.482, 9.965, 5.479], [10.321, 6.966, 8.349], [2.549, 8.928, 10.323], [4.007, 6.961, 5.611], [0.432, 5.738, 9.25], [3.275, 8.428, 14.571], [2.395, 1.121, 5.895], [9.571, 9.938, 9.162], [4.108, 3.236, 10.307], [0.201, 0.15, 6.979], [9.241, 6.435, 7.228], [7.943, 5.784, 7.919], [10.471, 3.065, 10.169], [3.154, 8.936, 8.827], [0.721, 9.601, 14.298], [2.931, 2.426, 9.59], [5.884, 4.93, 5.327], [5.929, 3.854, 21.635], [5.931, 7.355, 21.629], [8.456, 0.361, 21.829], [9.444, 8.978, 17.914], [8.454, 7.359, 21.826], [4.672, 0.354, 23.212], [6.327, 0.447, 19.471], [9.922, 3.857, 23.224], [3.202, 7.351, 21.82], [8.78, 2.033, 15.893], [10.298, 3.304, 18.504], [0.682, 0.367, 21.631], [5.077, 8.4, 18.33], [8.06, 7.511, 18.304], [4.674, 3.852, 23.218], [4.458, 2.404, 17.252], [7.561, 0.453, 16.032], [5.962, 2.106, 23.592], [8.995, 4.857, 16.321], [0.678, 3.854, 21.641], [9.922, 7.358, 23.213], [2.895, 5.279, 16.068], [5.778, 4.155, 19.555], [3.523, 2.1, 23.647], [2.558, 8.998, 19.798], [7.109, 2.186, 20.026], [0.714, 9.109, 23.575], [3.058, 10.04, 16.984], [2.091, 9.105, 22.108], [0.68, 7.353, 21.631], [3.206, 0.357, 21.822], [3.524, 9.102, 23.633], [7.309, 5.516, 19.938], [2.304, 0.297, 18.71], [1.854, 3.638, 18.951], [2.042, 5.621, 19.765], [8.773, 5.612, 23.646], [9.926, 0.358, 23.216], [5.933, 0.364, 21.633], [2.086, 2.104, 22.121], [10.507, 5.937, 12.718], [5.962, 9.105, 23.58], [2.397, 2.089, 17.53], [7.338, 5.607, 22.118], [1.188, 4.184, 12.981], [8.454, 3.858, 21.838], [0.318, -0.081, 18.554], [3.524, 5.607, 23.644], [3.192, 7.168, 19.171], [7.341, 9.109, 22.116], [7.79, 0.198, 18.092], [6.227, 3.537, 17.786], [6.472, 7.402, 19.442], [5.98, 9.351, 15.357], [4.671, 7.352, 23.208], [2.086, 5.602, 22.12], [8.775, 9.108, 23.644], [10.177, 3.375, 16.394], [0.713, 5.609, 23.592], [7.338, 2.108, 22.123], [3.282, 6.969, 17.122], [4.546, 0.901, 18.803], [7.123, 9.184, 20.101], [10.565, 7.504, 17.376], [1.426, 4.555, 17.076], [8.057, 7.521, 13.733], [4.842, 6.056, 19.483], [8.045, 0.109, 14.064], [8.774, 2.107, 23.652], [5.962, 5.606, 23.584], [0.714, 2.104, 23.595], [3.203, 3.853, 21.835], [6.826, 3.964, 15.669], [9.448, 5.742, 18.393], [3.912, 3.653, 18.922], [0.474, 3.159, 14.528], [6.104, 0.092, 12.133], [1.825, 1.92, 20.003], [3.833, 6.663, 12.995], [5.851, 1.506, 16.113], [6.746, 9.228, 13.492], [10.057, 1.123, 13.562], [9.818, 1.507, 19.794], [2.19, 5.496, 14.323], [4.293, 8.752, 16.402], [9.956, 7.641, 15.05], [4.245, 3.915, 15.945], [5.906, 7.464, 12.542], [1.732, 7.85, 12.629], [8.928, 9.341, 16.127]]}, "run_times": ["melt and quench of 2 cells with the learned potential PET-MAD, 64 runs (162 atoms): 1,955 to 5,903 s each on 4 vCPUs (AMD EPYC, Intel Xeon).", "r²SCAN relaxation, 127 runs (162 atoms): 81 to 926 s each on 16 vCPUs (AMD EPYC, Intel Xeon).", "HSE06 single point, 4 runs (162 atoms): 489 to 983 s each on 16 vCPUs (AMD EPYC, Intel Xeon)."]}